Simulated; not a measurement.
{"formula": "CsRbIn2Cl4", "space_group": "P2/m", "property": "band gap", "method": {"name": "HSE06, without phonons or spin–orbit coupling, but for the values that name the coupling", "program": "dft", "known_error": "In our tests on 31 oxides and halides of Zn, Cd, Ga, In, Ge, Sn or Sb, HSE06's gap was nearly always narrower than the measured one, by 0.55 eV on average."}, "notes": ["Coordinates of k are in the reciprocal axes of the conventional cell."], "values": {"band_gap_eV": 3.3, "gap_type": "indirect", "valence_top_at": "zone-boundary point k = (0.5, 0.5, 0)", "conduction_bottom_at": "zone-boundary point k = (0.5, 0, 0)", "least_direct_gap_eV": 3.46, "least_direct_gap_at": "zone-boundary point k = (0.5, 0, 0)", "band_gap_with_spin_orbit_eV": 3.29}, "structure": {"cell": {"a": 7.883, "b": 4.659, "c": 8.094, "beta": 109.92}, "sites": [["Cs", "1a", 0, 0, 0], ["Rb", "1f", 0, 0.5, 0.5], ["In", "1e", 0.5, 0.5, 0], ["In", "1g", 0.5, 0, 0.5], ["Cl", "2m", 0.2626, 0, 0.747], ["Cl", "2n", 0.2688, 0.5, 0.2639]], "relaxed_in": "r²SCAN+rVV10", "starting_structure": "a calculated one from the Alexandria database"}, "ground_state": {"method": "r²SCAN+rVV10", "program": "dft", "energy_above_hull_meV_per_atom": 126, "band_gap_eV": 2.68, "magnetic_order": "none"}, "notes_on_the_results": {"notes": ["The gap with spin–orbit coupling is HSE06's, less the 0.01 eV that the coupling takes from the gap in r²SCAN on this structure."]}, "run_times": {"this_property": ["HSE06 single point with band energies (8 atoms, 45 k-points, bands at 9 k-points): 9 s on 16 vCPUs (AMD EPYC).", "r²SCAN single point, 2 runs (8 atoms): 5 s (32 k-points) and 13 s (128 k-points) on 4 vCPUs (Intel Xeon).", "r²SCAN single point with band energies, 2 runs (8 atoms, 32 k-points): 11 s (bands at 37 k-points) and 13 s (bands at 96 k-points) on 4 vCPUs (Intel Xeon).", "r²SCAN+SOC single point with band energies (8 atoms, 32 k-points, with a search for the band edges over many further k-points): 9 s on 16 vCPUs (Intel Xeon).", "Together these used 7.6 vCPU-minutes.", "Of these, the runs added for a study of the band edges with spin–orbit coupling (methods run: r²SCAN, r²SCAN+SOC) used 5.2 vCPU-minutes.", "A calculation may also rest on runs that weren't added for it."]}}